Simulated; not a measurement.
{"property": "capture of carriers at a defect's level", "host": "germanium", "formula": "Ge", "space_group": "Fd-3m", "defect": "As on a site of Ge next to a vacancy of Ge", "symbol": "As_Ge–v_Ge", "level": "(-2/-3)", "series": ["Capture at the levels of As_Ge–v_Ge in germanium", "Capture at the (-2/-3) level of As_Ge in germanium, alone and with a neighbouring defect", "Capture at the (-2/-3) level of v_Ge in germanium, alone and with a neighbouring defect"], "method": "Every value is calculated by DFT, and not measured, in our plane-wave PAW DFT code. Each is under its method's name: the screened hybrid HSE06; DD-r²SCAN, which is r²SCAN with a share of 1/ε∞ = 0.065 of unscreened exact exchange; the middle-range hybrid HISS; or plain r²SCAN, whose gap is too narrow. The cell has 216 sites, on the measured lattice (at 298 K, doi:10.1107/S0021889875010965), with a shifted 2×2×2 k-mesh and smooth cutoffs centred on 360 eV (HSE06 and HISS) and 390 eV (DD-r²SCAN and r²SCAN). The defect's runs and the band edges take large frozen cores for Ge. Each charge's start came from a search of many sites, shapes and spins in r²SCAN and HSE06, on an earlier build. HSE06 relaxed those starts. To find two states that a downhill path joins, one charge's structure is then given the other charge and relaxed. Each method relaxed both states at those spins, and followed each along the line through the minima, with closed shells kept unpolarised. Lower electronic states were searched for at both minima's structures, and not at the other points. The points take a looser SCF tolerance than the default, which moved a test's energy by under 0.2 meV. Where the carrier leaves its orbital on the defect, the difference of the two curves is extended as a straight line. Levels have Kumagai and Oba's correction (Phys. Rev. B 89, 195205), and count from that method's own band edges. Cross-sections follow Alkauskas, Yan and Van de Walle (Phys. Rev. B 90, 075202), on each method's anharmonic curves. All take HSE06's electron–phonon coupling with the bands within 26 meV of the edge, uncorrected for the cell's charge, and a point charge's Sommerfeld factor at HSE06's harmonic mean mass. That analysis is by our own code. There is no spin–orbit coupling, dispersion term, vibrational entropy or narrowing of the gap by vibrations.", "lab_check": {"result": "This kind missed most of the marks that were set before it was compared with measurements. Only its levels passed. The figures are HSE06's, mostly for Si, Ge and GaN, and no gate oxide or silicon nitride was checked.", "levels": "Passed in HSE06 and DD-r²SCAN, and missed in the other two. 55 of 57 were found, and missed by 0.13 eV on average (10% of the gap), and by up to 0.67. DD-r²SCAN's missed by 0.13, HISS's by 0.18 and r²SCAN's by 0.28. Differences within a host missed by 0.14 eV, which is 90% of their mean size, though those over 0.2 eV had the right sign in 93% of pairs. The only three in oxides (Ga₂O₃ and ZnO) were all about 0.4 eV too shallow (34 to 71% of their depth). HSE06's gaps of GaN and AlN are 8% too narrow, and the other hybrids' 5 to 16% too wide. Oxides' gaps may be further off.", "relaxation_energies": "Missed. 20 were too large by 0.17 eV on average (53% of the measured mean), as an offset and not a factor, and the other hybrids' were larger still. In GaN about 0.07 eV of that comes from how the measured ones are defined. Changes within a host were good to 28%, and those over 0.1 eV had the right sign in 96% of pairs. Ten phonon energies were 37% too low, largely as they leave out the ions beyond the cell.", "light": "Missed. All 16 energies were too low, by 0.45 eV on average (17%; DD-r²SCAN's missed by 12% and HISS's by 11%) and by up to 1.3 in ZnO, though changes over 0.2 eV within a host all had the right sign. Ten widths in GaN were within 11% on average, but their order was unreliable.", "cross_sections": "Missed badly. 30 of 44 got a value. The 16 that release under three times their relaxation energy were off by a median factor of 10, and by up to 10⁵. The other 14 were off by a median factor of about 6,000, and by up to 10¹⁰ or more, nearly all too low, as were all 7 at attractive centres.", "barriers": "Missed. The cross-sections' own had a value for only 11, which missed by 0.02 eV on average, or as much as their size. Of the 16 classical barriers on the curves, 8 were under 0.1 eV, and the rest were 0.12 to 2.3 eV. So a high barrier or a small cross-section here doesn't show that the real capture is slow."}, "known_error": "A random sample, of 69 levels of 25 defects, was repeated in HSE06 in a cell about twice as large, at one k-point. In gaps over 2 eV the levels moved by 0.3% of the gap on average, the relaxation energies by 1.5% of their mean and the barriers by 5% of theirs. In narrower gaps those were 1.3%, 7% and 27%, the last mostly in a few cases. Cross-sections typically moved under twofold, but at worst by over 10⁵ (in Ge). By the later, fuller set of those repeats, about one in nine distances between the minima, and one in seven Huang–Rhys factors, moved by 10% or more. Searching 26 crossings in all coordinates changed their barriers by about 20% of their mean, and lowered 5 by over 0.1 eV. In a small cell, VASP's HSE06 repeated 172 sums of the two relaxation energies to 0.3% of their mean in the wider gaps, and to 0.5% in the narrower. In one more it ended in another electronic state, and was 55% higher. A barrier that rests on an extended curve is rough. Searching 61 defects again, with three times the random moves, found a lower state at 7 of their 183 stable charges (4%).", "definitions": "Q is the mass-weighted distance along the straight line from the higher charge's minimum (x = 0) to the lower's (x = 1). A charge's relaxation energy is its energy at the other's structure above its own minimum. Its phonon energy is from the cell's curvature along Q about that minimum, and its Huang–Rhys factor counts the phonons in its relaxation. A barrier on the curves is the least classical energy at which the two states meet, with the carrier at its band's edge. Tunnelling or a crossing off the line can make a real activation energy far lower, and a repulsive centre's field adds to it. Marcus's is (released − λ)²/4λ, for the mean relaxation energy λ, where the two are within twofold. A capture is inverted if it releases more than the final charge's relaxation energy. Light's energies are vertical ones, between the level and that band's edge. They're given where they lie in the gap and both charges keep the carrier on the defect, and don't show that it glows. A width is at half height, for a Gaussian. It takes one vibration along the line for all those in the cell, and so is narrower than they would give wherever soft and stiff ones both take part. A cross-section is for direct capture by many phonons alone, into one final structure, and is the coefficient over √(3kT/m), with the density-of-states mass. It leaves out capture through excited or hydrogen-like states, other vibrations, Auger capture and light, so a real one can be far larger. The carrier is taken to be in its band, though many oxides trap holes by themselves. A host's atom between the sites, with an empty site beside it, has sometimes just swung aside by about 1 Å, with its bonds whole. A small v is a vacancy.", "notes_with_values_in_HSE06_unless_they_name_another_method": ["Some of these results are doubtful; see the notes after them."], "band_gap_eV": {"HSE06": 0.79, "DD-r²SCAN": 0.7, "HISS": 1.06, "r²SCAN": 0.45}, "level_above_valence_band_eV": {"HSE06": 0.59, "DD-r²SCAN": 0.58, "HISS": 0.8}, "distance_between_the_minima_u½Å": {"HSE06": 1.6, "DD-r²SCAN": 1.5, "HISS": 2.67}, "longest_move_of_an_atom_Å": {"HSE06": 0.06, "DD-r²SCAN": 0.06, "HISS": 0.13}, "states": [{"charge": -2, "net_spin_μB": 1, "structure_in_HSE06": "One As lies on a 4-fold site of Ge, with 3 Ge at 2.48 Å. A 4-fold site of Ge is empty, 2.20 Å from the As.", "relaxation_energy_eV": {"HSE06": 0.05, "DD-r²SCAN": 0.04, "HISS": 0.1}, "phonon_energy_meV": {"HSE06": 12, "DD-r²SCAN": 13, "HISS": 12}, "Huang_Rhys_factor": {"HSE06": 3.9, "DD-r²SCAN": 3.4, "HISS": 8.5}}, {"charge": -3, "net_spin_μB": 0, "structure_in_HSE06": "One As lies on a 4-fold site of Ge, with 3 Ge at 2.48 Å. A 4-fold site of Ge is empty, 2.18 Å from the As.", "relaxation_energy_eV": {"HSE06": 0.05, "DD-r²SCAN": 0.05, "HISS": 0.13}, "phonon_energy_meV": {"HSE06": 13, "DD-r²SCAN": 14, "HISS": 12}, "Huang_Rhys_factor": {"HSE06": 4.1, "DD-r²SCAN": 3.7, "HISS": 10.0}}], "electron_capture": {"reaction": "As_Ge–v_Ge(-2) + e⁻ → As_Ge–v_Ge(-3)", "centre": "repulsive", "energy_released_eV": {"HSE06": 0.2, "DD-r²SCAN": 0.12, "HISS": 0.26}, "barrier_on_the_curves_eV": {"HSE06": 0.07, "DD-r²SCAN": 0.02, "HISS": 0.03}, "Marcus's_barrier_eV": {"HSE06": 0.11, "DD-r²SCAN": 0.03, "HISS": 0.04}, "emitted_light_eV": {"HSE06": 0.15, "DD-r²SCAN": 0.07, "HISS": 0.13}, "its_width_at_0_K_eV": {"HSE06": 0.07, "HISS": 0.1}, "absorbed_light_that_frees_the_carrier_eV": {"HSE06": 0.25, "DD-r²SCAN": 0.17, "HISS": 0.36}, "doubts_on_the_cross_section": "In HSE06 the capture releases over three times its relaxation energy, where one vibration gives far too little, and other routes usually take over. The coupling is that of one of several orbitals of nearly the same energy, so the carrier's own may differ.", "direct_multiphonon_cross_section_at_300_K_cm²": {"HSE06": 1.1e-17, "DD-r²SCAN": 3.7e-17, "HISS": 4.5e-17}, "its_range_among_the_hybrids_in_decades": 0.6, "in_HSE06": {"coupling_eV_per_u½Å": 0.0057, "coupling_taken_at": "As_Ge–v_Ge(-3)", "Sommerfeld_factor_at_300_K": 0.033, "coefficient_at_300_K_cm³_per_s": 2.8e-10, "cross_section_cm²": {"150 K": 8.4e-19, "450 K": 3e-17}, "its_activation_energy_near_300_K_eV": 0.08}}, "hole_capture": {"reaction": "As_Ge–v_Ge(-3) + h⁺ → As_Ge–v_Ge(-2)", "centre": "attractive", "energy_released_eV": {"HSE06": 0.59, "DD-r²SCAN": 0.58, "HISS": 0.8}, "barrier_rests_on_an_extended_curve_in": "HSE06 and HISS", "barrier_on_the_curves_eV": {"HSE06": "1.7 to over 2.5, by where the extension begins", "DD-r²SCAN": "not found, as too few points count", "HISS": "1.1 to over 2.5, by where the extension begins"}, "Marcus's_barrier_eV": {"HSE06": 1.4, "DD-r²SCAN": 1.47, "HISS": 1.02}, "emitted_light_eV": {"HSE06": 0.54, "DD-r²SCAN": 0.54, "HISS": 0.7}, "its_width_at_0_K_eV": {"HSE06": 0.05, "DD-r²SCAN": 0.05}, "absorbed_light_that_frees_the_carrier_eV": {"HSE06": 0.64, "DD-r²SCAN": 0.63, "HISS": 0.93}, "no_cross_section": "The curves give none."}, "agreement_between_methods": {"the_level_lies": {"in the gap's upper half": "HSE06, DD-r²SCAN and HISS"}, "the_electron's_capture_is": {"inverted": "HSE06, DD-r²SCAN and HISS"}, "the_hole's_capture_is": {"inverted": "HSE06, DD-r²SCAN and HISS"}, "range_of_λ_among_the_hybrids_as_percent_of_its_mean": 94}, "atoms_in_HSE06": {"orbital_that_takes_the_carrier": "By Löwdin's projections at x = 0.5 and one k-point, which can make like atoms differ, it has 17% on Ge3 (mostly p), 12% on Ge2 (mostly p), 5% on Ge7 (mostly p) and 5% on Ge9 (mostly p), and 23% on the half of the atoms that is furthest from the defect.", "bonds_and_near_distances_that_change_most_Å_from_-2_to_-3": ["Ge1–Ge2 3.249 → 3.164", "Ge3–As1 3.460 → 3.381", "Ge2–As1 3.447 → 3.382", "Ge12–Ge3 2.491 → 2.508", "Ge13–Ge9 2.475 → 2.460", "Ge10–Ge14 2.475 → 2.460", "Ge15–Ge7 2.473 → 2.459", "Ge16–Ge8 2.473 → 2.459", "Ge11–Ge2 2.495 → 2.508"], "shortest_distances_between_a_vacancy's_neighbours_Å": ["Ge–Ge 3.19 → 3.16 (4.00 in the perfect crystal)", "Ge–Ge 3.19 → 3.16 (4.00 in the perfect crystal)", "Ge–Ge 3.25 → 3.16 (4.00 in the perfect crystal)", "Ge–As 3.45 → 3.38 (4.00 in the perfect crystal)", "Ge–As 3.45 → 3.38 (4.00 in the perfect crystal)", "Ge–As 3.46 → 3.38 (4.00 in the perfect crystal)"], "columns": "atom | place at x = 0, in Å from the defect's middle | move to x = 1, in Å | moments at x = 0 and 1, in μB", "nearest_atoms": ["As1 | -0.63 0.64 0.63 | 0.01 -0.01 -0.01 | 0.01 0.00", "Ge1 | 1.82 -1.77 0.47 | -0.06 0.01 0.00 | 0.08 0.00", "Ge2 | -0.47 -1.77 -1.83 | 0.00 0.01 0.06 | 0.08 0.00", "Ge3 | 1.81 0.46 -1.81 | -0.04 0.01 0.04 | 0.14 0.00", "Ge4 | 0.57 2.16 2.17 | 0.01 -0.01 -0.01 | 0.00 0.00", "Ge5 | -2.17 2.16 -0.57 | 0.01 -0.01 -0.01 | 0.00 0.00", "Ge6 | -2.17 -0.57 2.17 | 0.01 -0.01 -0.01 | 0.01 0.00", "Ge7 | -2.08 -3.36 -0.71 | -0.01 -0.02 -0.02 | 0.04 0.00", "Ge8 | 0.71 -3.36 2.08 | 0.02 -0.02 0.01 | 0.04 0.00", "Ge9 | 3.37 2.08 -0.68 | 0.01 0.01 -0.04 | 0.04 0.00", "Ge10 | 0.68 2.08 -3.37 | 0.04 0.01 -0.01 | 0.04 0.00", "Ge11 | 0.59 -3.40 -3.40 | -0.02 0.01 0.02 | 0.01 0.00", "Ge12 | 3.40 -0.62 -3.40 | -0.02 0.04 0.02 | 0.02 0.00", "Ge13 | 4.83 3.56 -2.03 | 0.01 0.02 0.00 | 0.02 0.00", "Ge14 | 2.03 3.56 -4.83 | 0.00 0.01 -0.01 | 0.02 0.00", "Ge15 | -3.56 -4.83 -2.03 | -0.01 -0.01 0.01 | 0.02 0.00", "Ge16 | 2.03 -4.83 3.56 | -0.01 -0.01 0.01 | 0.02 0.00"]}, "curves_in_HSE06": {"columns": "x | Q in u½Å | the cell's energy in eV above its own minimum, of As_Ge–v_Ge(-2) | of As_Ge–v_Ge(-3). Brackets mark a point that the curve leaves out, as one charge's electrons are changing their state there or before it, and a dash one that wasn't obtained.", "points": ["-7.19 | -11.53 | 2.534 | –", "-5.33 | -8.55 | 1.399 | (2.000)", "-3.67 | -5.89 | 0.639 | 1.164", "-1.69 | -2.72 | 0.128 | 0.394", "0.00 | 0.00 | 0.000 | 0.055", "0.25 | 0.40 | 0.003 | 0.031", "0.50 | 0.80 | 0.012 | 0.014", "0.75 | 1.20 | 0.027 | 0.003", "1.00 | 1.60 | 0.048 | 0.000", "2.59 | 4.15 | (0.283) | 0.142", "4.26 | 6.83 | (0.804) | 0.606", "5.93 | 9.50 | – | 1.407", "7.65 | 12.27 | – | 2.609"]}, "host_crystal": {"primitive_cell_Å": ["0.0000 2.8289 -2.8289", "-2.8285 -2.8288 0.0000", "0.0000 2.8289 2.8289"], "supercell_matrix": [[3, 6, 3], [3, 0, 3], [3, 0, -3]], "nearest_image_Å": 17, "means_over_directions_in_HSE06": {"optical_permittivity": 15.36, "static_permittivity": 15.4}, "masses_of_one_band_and_valley_in_HSE06": {"electron": {"density_of_states": 0.21, "harmonic_mean": 0.12}, "hole": {"density_of_states": 0.39, "harmonic_mean": 0.077}}}, "notes_on_the_results": {"notes_with_values_in_HSE06_unless_they_name_another_method": ["In HSE06 and DD-r²SCAN As_Ge–v_Ge(-2) has a partly filled level, so its values are less sure.", "In HSE06 and HISS the range of the hole's barrier includes an extension from a point at which two orbitals seem to mix, which tends to be too high.", "In DD-r²SCAN part of the carrier's orbital lies far from the defect's middle, so its values may depend on the cell's size.", "In HISS the curves leave out one or more points at or between the minima, from where the energy or slope breaks from their trend, so barriers beyond that are less sure.", "In r²SCAN a carrier spread over the cell on relaxing, so there are no values."]}, "run_times": ["HSE06 relaxation and search for lower electronic states in our DFT code, 3 runs (215 atoms): 35 to 58 s each on one H100.", "HSE06 in our DFT code: both charges' relaxations, the points of both curves, and the searches for lower electronic states (215 atoms): 378 s on one H100.", "HSE06 relaxation of the perfect supercell, and band edges in the primitive cell, in our DFT code (216 atoms): 15 s on one H100.", "HSE06 electron–phonon couplings with the band edges in our DFT code (215 atoms): 325 s on one H100.", "DD-r²SCAN in our DFT code: both charges' relaxations, the points of both curves, and the searches for lower electronic states (215 atoms): 588 s on one H100.", "DD-r²SCAN relaxation of the perfect supercell, and band edges in the primitive cell, in our DFT code (216 atoms): 21 s on one H200.", "HISS in our DFT code: both charges' relaxations, the points of both curves, and the searches for lower electronic states (215 atoms): 460 s on one H100.", "HISS relaxation of the perfect supercell, and band edges in the primitive cell, in our DFT code (216 atoms): 36 s on one H200.", "r²SCAN in our DFT code: both charges' relaxations, the points of both curves, and the searches for lower electronic states (215 atoms): 3,829 s on 32 vCPUs (Intel Xeon).", "r²SCAN relaxation of the perfect supercell, and band edges in the primitive cell, in our DFT code (216 atoms): 46 s on 32 vCPUs (AMD EPYC)."]}